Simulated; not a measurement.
{"formula": "KInS2", "space_group": "C2/c", "property": "orbital make-up of the electronic states", "method": {"name": "r²SCAN+rVV10, with Löwdin's projections of the states", "program": "our DFT code", "known_error": "In our tests on 61 crystals, our DFT code and VASP agreed within 0.05 eV on a centre and 1 point on a share nine times in ten, but another choice of orbitals often changes a share by 10 to 60% of itself, and typically moves a centre by 0.1 eV, or by 0.3 for an early metal's d and 0.7 for a metal's p."}, "notes": ["Our DFT code projects the states on free atoms' orbitals, made orthogonal by Löwdin's method, and our own script averages over energy, so counts and shares are approximate.", "A shell's centre is the mean energy of the middle 80% of its filled states, over all its element's atoms, and its marks are the means around their 10% and 90% points. Its count includes its share of the bonds, so a formally empty shell has one too.", "Energies are from the valence-band top, and states are counted down to −17 eV. A shell may have gaps between its marks, so its centre is a mean and needn't be a level. Weight in a distant band can pull a mark far out, and the centre too.", "The shares of the highest filled and the lowest empty state are means over any states that are degenerate with them. Those within 0.3 eV can differ, since a flatter band nearby can outweigh that state.", "These states are calculated without spin–orbit coupling, which would split In 5p.", "The remaining notes are on the crystal's structure and ground state.", "The gap in r²SCAN+rVV10 is typically 20 to 30% too narrow, by our tests."], "caution": "Some of these results are doubtful; see the notes after them.", "structure": {"cell": {"a": 10.991, "b": 10.99, "c": 14.999, "beta": 101.72}, "sites": [["K", "8f", 0.0412, 0.1966, 0.3819], ["K", "8f", 0.2089, 0.4506, 0.1195], ["In", "8f", 0.0992, 0.1827, 0.6549], ["In", "8f", 0.1497, 0.4309, 0.8479], ["S", "4e", 0, 0.4336, 0.25], ["S", "4e", 0, 0.9536, 0.25], ["S", "8f", 0.0443, 0.3146, 0.9494], ["S", "8f", 0.2008, 0.0627, 0.5522], ["S", "8f", 0.2387, 0.1959, 0.2447]], "relaxed_in": "r²SCAN+rVV10", "starting_structure": "a measured one from the Crystallography Open Database"}, "values": {"filled_shells": {"K 3p": {"electrons_per_atom": 6.0, "centre_eV": -12.69, "lower_mark_eV": -12.9, "upper_mark_eV": -12.5}, "In 5s": {"electrons_per_atom": 0.9, "centre_eV": -5.76, "lower_mark_eV": -11.9, "upper_mark_eV": -3.6}, "In 5p": {"electrons_per_atom": 1.6, "centre_eV": null, "lower_mark_eV": null, "upper_mark_eV": -1.3}, "S 3p": {"electrons_per_atom": 4.9, "centre_eV": -1.37, "lower_mark_eV": -3.8, "upper_mark_eV": -0.3}}, "shares_within_0.3_eV_of_the_valence_band_top_percent": {"S 3p": 97, "the rest": 2}, "shares_within_0.3_eV_of_the_conduction_band_bottom_percent": {"In 5s": 29, "S 3p": 22, "In 5p": 1, "the rest": 48}, "shares_of_the_highest_filled_state_percent": {"S 3p": 97, "the rest": 2}, "shares_of_the_lowest_empty_state_percent": {"In 5s": 27, "S 3p": 18, "In 5p": 1, "the rest": 54}}, "ground_state": {"method": "r²SCAN+rVV10", "program": "our DFT code", "energy_above_hull_meV_per_atom": 0, "magnetic_order": "none"}, "notes_on_the_results": {"notes": ["Part of In 5p lies far down, among the s bands, which pull its lower mark down to −11.7 eV, and can pull its centre too, which comes out at −4.88 eV, so neither is given as a value.", "The highest energy at which K 3p holds most of the states is −12.54 eV, and the next band begins 0.15 eV above that.", "The rest of the states lies in shells that aren't named, such as most elements' outer s, or in no orbital, as between the atoms. At the conduction-band bottom it is so large that the named shells are a poor description. Most metals' empty p shells aren't projected on, so their neighbours' counts and shares take in part of that weight."]}, "run_times": {"this_property": ["Our DFT code, r²SCAN+rVV10 single point with density of states (32 atoms, 48 k-points, 256-point k-mesh for the density of states): 2.1 min on 16 vCPUs (AMD EPYC)."]}}